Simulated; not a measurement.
{"formula": "ZrFe4Rh", "space_group": "F-43m", "property": "magnetocrystalline anisotropy and orbital moments", "method": {"name": "r²SCAN with spin–orbit coupling, by second variation with a local stand-in for r²SCAN's exchange–correlation kernel in the spins' response", "program": "dft", "known_error": "We haven't tested its orbital moments against measurements."}, "notes": ["Orbital moments are means over a site's atoms, within atomic spheres, in second variation, and positive where parallel to the atom's spin.", "The finest k-mesh has 512 points, with 57 empty bands and a smearing of 0.1 eV.", "The remaining notes are on the crystal's structure and ground state.", "r²SCAN puts the magnetic metals Cr, Fe and Co too low in energy beside many of their compounds, so one that has been made can seem unstable, most of all where that element is among its competing phases.", "r²SCAN can give a metal moments that are too large, or that the real one lacks, and can choose the wrong order."], "caution": "The crystal's structure or ground state is in some doubt; see the notes after the results.", "values": {"anisotropy_constant_MJ_per_m3": null, "spin_magnetisation_T": 1.48, "orbital_moments_μB": {"spins along a": {"Zr": -0.017, "Fe": 0.048, "Rh": 0.093}}}, "structure": {"cell": {"a": 6.908}, "sites": [["Zr", "4a", 0, 0, 0], ["Fe", "16e", 0.6245, 0.6245, 0.6245], ["Rh", "4c", 0.25, 0.25, 0.25]], "relaxed_in": "r²SCAN", "starting_structure": "a calculated one from the Alexandria database"}, "ground_state": {"method": "r²SCAN", "program": "dft", "energy_above_hull_meV_per_atom": 95, "magnetic_order": "ferromagnetic"}, "notes_on_the_results": {"notes": ["Spin–orbit coupling is added to the collinear state by second variation. In r²SCAN the spin moments within atomic spheres are Zr −0.48, Fe 2.71, Rh 0.93 μB.", "The crystal and its order are cubic, so to second order in the coupling no direction is favoured. The fourth-order constant that is left isn't calculated. In a metal it is usually some hundredths of a MJ/m³, but can be much more where an atom has a large orbital moment.", "The remaining notes are on the crystal's structure and ground state.", "The ground state leaves out spin–orbit coupling, which is strong on Rh, and can change or remove the moments, and with them the order and any gap."]}, "run_times": {"this_property": ["r²SCAN single point with force-theorem magnetic anisotropy (6 atoms, 8×8×8 k-mesh, spin-polarised): 61 s on 4 vCPUs (Intel Xeon)."]}}